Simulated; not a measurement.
{"material": "amorphous Ti₅₁Bi₄₀Nb₉ oxide", "nominal_atomic_percent": {"Bi": 14.06, "Nb": 3.16, "O": 64.85, "Ti": 17.93}, "how_its_cells_were_made": "The learned potential PET-MAD-S 1.6 cooled 6 melts of about 100 atoms (starting temperature 3400 to 3800 K) at 76 to 84 K/ps, with its pressure corrected to DFT's, to 45% of their starting temperature, and then to 300 K in a few ps. VASP, in r²SCAN+rVV10 without spin, then relaxed each glass's atoms and volume at 0 K. Springs kept the hot anions from pairing. So fast a quench leaves more disorder than a real glass has, and the composition may really crystallise or unmix.", "cell": "Number 5 of 5. One cell's values scatter about the glass's.", "atoms_in_the_cell": {"Bi": 15, "Nb": 3, "O": 66, "Ti": 18}, "structure": {"method": "A learned potential's quench, last relaxed in r²SCAN+rVV10 by our DFT code.", "cubic_cell_side_angstrom": 11.11, "positions_angstrom": {"Bi": [[7.29, 8.82, 3.99], [6.61, 0.85, 5.44], [9.99, 5.2, 6.66], [8.96, 10.48, 9.61], [9.55, 3.56, 3.03], [5.5, 5.76, 5.88], [2.38, 0.96, 10.37], [3.48, 7.07, 10.06], [4.4, 0.17, 2.03], [1.59, 4.41, 4.16], [7.16, 4.7, 0.54], [4.93, 9.2, 6.88], [3.34, 7.96, 3.62], [10.68, 7.56, 4.02], [8.49, 0.29, 2.03]], "Nb": [[6.07, 1.17, 9.4], [1.16, 9.39, 0.88], [6.36, 8.9, 0.19]], "O": [[4.08, 0.63, 5.5], [7.31, 3.11, 2.35], [3.53, 10.15, 3.53], [10.79, 1.5, 8.06], [2.71, 7.8, 7.68], [10.33, 3.02, 6.04], [0.45, 7.03, 6.45], [2.21, 8.97, 5.2], [5.12, 4.24, 1.32], [4.96, 8.66, 10.1], [6.09, 7.62, 7.68], [5.42, 2.08, 3.86], [9.41, 7.01, 8.19], [0.24, 3.36, 10.18], [8.5, 9.57, 7.61], [0.4, 0.02, 1.13], [2.61, 4.72, 10.95], [7.59, 2.93, 6.74], [0.89, 10.8, 3.63], [5.5, 0.25, 7.99], [10.65, 5.41, 4.38], [7.39, 2.99, 10.26], [2.83, 6.01, 5.46], [7.45, 5.45, 7.18], [9.29, 9.97, 3.63], [6.64, 9.83, 5.77], [8.97, 0.74, 5.75], [3.44, 5.08, 8.03], [6.87, 10.82, 10.51], [4.51, 1.16, 10.48], [2.9, 10.21, 0.67], [9.41, 3.84, 0.89], [0.92, 4.41, 7.37], [8.92, 7.74, 5.39], [7.05, 7.25, 0.88], [1.05, 6.11, 9.13], [0.78, 1.01, 5.62], [2.38, 1.75, 1.18], [2.52, 2.71, 8.89], [2.63, 2.68, 6.36], [5.08, 7.89, 5.01], [9.78, 6.46, 10.71], [1.68, 8.15, 10.5], [2.5, 1.53, 3.74], [6.83, 11.0, 3.45], [9.5, 1.24, 10.93], [5.46, 9.42, 1.73], [3.93, 6.71, 1.09], [2.21, 10.6, 7.05], [9.37, 7.11, 2.39], [9.15, 3.69, 8.57], [7.84, 8.33, 9.89], [8.03, 1.07, 8.53], [6.33, 5.18, 4.02], [10.11, 1.37, 3.23], [8.26, 9.46, 1.09], [1.99, 5.71, 2.61], [1.3, 8.41, 2.36], [10.87, 9.64, 5.91], [0.57, 3.17, 2.58], [0.03, 8.88, 8.38], [3.75, 3.92, 3.42], [6.85, 5.53, 9.55], [5.54, 2.98, 8.54], [4.84, 3.55, 6.03], [10.53, 8.77, 0.02]], "Ti": [[1.02, 1.33, 2.45], [2.37, 10.96, 5.01], [1.53, 4.27, 9.48], [5.73, 3.75, 3.06], [3.81, 2.38, 4.81], [3.88, 3.38, 7.66], [7.31, 3.94, 8.33], [3.34, 5.06, 1.49], [9.68, 8.53, 6.97], [9.1, 1.93, 7.18], [2.01, 6.16, 7.05], [10.44, 11.07, 4.7], [11.0, 7.44, 9.71], [1.41, 9.05, 6.99], [0.76, 2.36, 6.89], [8.99, 7.69, 0.76], [9.5, 2.9, 10.43], [7.5, 6.98, 8.61]]}}, "density": {"method": "The volume that VASP's r²SCAN+rVV10 gave after the learned potential's quench.", "known_error": "It was 4% from the measured density (root mean square) in 45 oxide glasses and dense films.", "g_per_cm3": 6.46}, "thermal_conductivity": {"method": "Calculated by the harmonic theory of Allen and Feldman, in r²SCAN+rVV10 without spin, by our plane-wave PAW DFT code. That relaxed the cell's atoms again at its volume, to 0.003 eV/Å, and found its force constants by perturbation theory, at 500 eV and Γ. They were interpolated to 4×4×4 wavevectors, with the long-ranged forces of the Born charges. A mode's diffusivity sums its couplings to the others by the heat flux, and we gave that sum's delta function a Gaussian's standard deviation of 1 meV, which is four spacings of the lower half of the modes. The modes have Bose–Einstein statistics, and the structure is frozen at every temperature. Anharmonicity, the long free paths of sound waves, any electrons' heat and a film's interfaces are left out.", "known_error": "It usually reads low, and it failed its check on films. For about 55 bulk oxide glasses at room temperature, it gave a median 0.8 of the measured value, and 0.65 to 1.1 for eight in ten. About a quarter of those were measured as diffusivities, which we multiplied by our own heat capacities. For 19 oxide and nitride films the median was 0.8 too, but that range was 0.5 to 1.6, and it predicted the changes between one laboratory's films no better than assuming none. In–Zn and In–Ga–Zn oxides read 0.45 to 0.75, and no oxide of Hf or Zr could be checked. Other temperatures are nearly unchecked, and the cold values can be much lower still, as Si₃N₄'s was at 100 K.", "at_300_k_w_per_m_k": 0.799, "along_x_y_and_z_at_300_k_w_per_m_k": [0.796, 0.804, 0.797], "by_temperature_w_per_m_k": {"100 K": 0.361, "150 K": 0.527, "200 K": 0.649, "250 K": 0.737, "300 K": 0.799, "400 K": 0.875, "500 K": 0.918, "600 K": 0.943}}, "dielectric_response": {"method": "Perturbation theory in r²SCAN+rVV10 by our DFT code, on a shifted 2×2×2 mesh, with the ions' part from the harmonic modes at Γ. One soft mode can dominate that part in a cell.", "known_error": "These weren't themselves checked against measurements. In 356 oxide cells both constants were a median 2% above those of a method in VASP, whose static constant erred by about 25% against measured oxides. That one was 1.6 to 1.8 times too high for five of nine films with much La or Zr, and only 0.4 to 0.6 of the four highest measured constants, those of Nb₂O₅, SrTa₂O₆, LaLuO₃ and a bismuth borate.", "electronic_dielectric_constant": 5.54, "static_dielectric_constant": 38.7, "mean_born_charges_e": {"Bi": 4.59, "Nb": 6.23, "O": -2.69, "Ti": 5.0}}, "notes_on_the_results": {"remarks": ["One melt gave no relaxation. The relaxation stalled."]}, "run_times": ["r²SCAN+rVV10 relaxation, perturbation theory with a field and Allen–Feldman sums in our DFT code (102 atoms): 740 s on 16 vCPUs (AMD EPYC)."]}